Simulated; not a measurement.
{"formula": "La3RhIrPdSn3", "space_group": "P-6", "property": "plasma frequency and Fermi velocity", "method": {"name": "r²SCAN", "program": "The DFT code and BoltzTraP2 26.3.1", "known_error": "In our tests on 28 metals, its plasma frequencies missed the measured ones by 13% in the median and were mostly too high, most of all in the magnets Fe and FeSn, at 1.7 and 2.6 times the measured."}, "notes": ["BoltzTraP2 interpolated the bands from 312 irreducible k-points. The sums over the Fermi surface are at 300 K, without spin–orbit coupling. The plasma frequency is Drude's, unscreened. All electrons are taken to have one mean free path λ, which isn't calculated. Correlations that make electrons heavier are left out."], "values": {"plasma_frequency_eV": 2.78, "rms_fermi_velocity_1e5_m_per_s": 3.61, "resistivity_times_mean_free_path_1e-16_ohm_m2": 24.8, "lowest_plasma_frequency_eV": 2.61, "highest_plasma_frequency_eV": 3.11, "resistivity_times_mean_free_path_along_best_axis_1e-16_ohm_m2": 17.7, "resistivity_times_mean_free_path_along_worst_axis_1e-16_ohm_m2": 31.0}, "structure": {"cell": {"a": 7.6, "c": 4.21}, "sites": [["La", "3j", 0.0097, 0.4207, 0], ["Rh", "1a", 0, 0, 0], ["Ir", "1d", "1/3", "2/3", 0.5], ["Pd", "1f", "2/3", "1/3", 0.5], ["Sn", "3k", 0.0002, 0.7562, 0.5]], "relaxed_in": "r²SCAN", "starting_structure": "a calculated one from the Open Quantum Materials Database"}, "ground_state": {"method": "r²SCAN", "program": "dft", "energy_above_hull_meV_per_atom": 0, "magnetic_order": "none"}, "notes_on_the_results": {"notes": ["The plasma frequency is 2.61 eV in the ab plane and 3.11 along c, with a root mean square of 2.78. On their own k-mesh, these sums have 0.53 states per eV and atom at the Fermi level.", "The resistivity times λ is 31.0 × 10⁻¹⁶ Ω m² in the ab plane and 17.7 along c, with a harmonic mean of 24.8."]}, "run_times": {"this_property": ["r²SCAN single point with band energies (9 atoms, 250 k-points, bands at 48 k-points): 25 s on 4 vCPUs (AMD EPYC).", "r²SCAN single point with band energies, 4 runs (9 atoms, 250 k-points): from 16 s (bands at 126 k-points) to 30 s (bands at 320 k-points) on 16 vCPUs (AMD EPYC), summing to 98 s.", "BoltzTraP2, band interpolation and Boltzmann transport, 3 runs (9 atoms, 6 bands): from 3 s (48 irreducible k-points) to 4 s (312 irreducible k-points) on 4 vCPUs (Intel Xeon), summing to 10 s.", "Together these used 28 vCPU-minutes."]}}